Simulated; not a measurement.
{"series": "Exchange of hydroxide, oxide or water for HF, to give M(VI) with 5 × fluoride, at a net charge of −2", "what_changes": "the element M", "about": "These values are gathered from the members' own records, and the series may have further members that aren't given here. A pair of members is compared in the methods that have both. The methods disagree on it if two put it in opposite orders, each by more than any stated margin, and it's otherwise too close to tell if one is within that margin. Signs are counted likewise. A percentage is null where the mean size is within the margin. Agreement between methods doesn't show that they're right.", "quantities": [{"quantity": "log₁₀ K of exchange, with 12 outer waters", "methods_and_checks": ["Single points in def2-TZVPD and SMD water, with any CCSD(T) in a local approximation (DLPNO) and near its basis limit, on B3LYP-D4's structures and vibrations of the lowest forms that a learned potential proposed, at 25 °C. Any CCSD(T) has ωB97M-V's outer waters. All methods share their arrangements, which scatter by about 6 kJ/mol a solute, so small differences between members may be chance. We found too few measured constants of this sort to check it. As a rough guide, this is the check of our binding constants. Against 553 binding constants that were measured, or follow from measured constants, ωB97M-V's values with 12 outer waters were 2.5 powers of ten off on average (50% of their mean size), with a mean error of +1.8.", "The local approximation can err more for a metal's oxo ions than for other species. On seven such reactions it was within 0.04 eV of canonical CCSD(T) for four, and off by 1.0, 2.2 and 2.3 powers of ten for the rest, the last being for HMnO₄'s pKa with no outer waters, which it puts at −2.0 against the canonical −4.3 (about 50% off)."], "members": [{"member": "Mo", "note": "[MoO₂F₄]²⁻ + HF ⇌ [MoOF₅(OH)]²⁻.", "ωB97M-V": -14.2, "PBE0-D3(BJ)": -16.3, "r²SCAN-D4": -13.0}, {"member": "W", "note": "[WO₂F₄]²⁻ + HF ⇌ [WOF₅(OH)]²⁻.", "ωB97M-V": -8.6, "PBE0-D3(BJ)": -12.1, "r²SCAN-D4": -8.9}]}, {"quantity": "log₁₀ K of exchange, with no outer waters", "methods_and_checks": ["Single points in def2-TZVPD and SMD water, with any CCSD(T) in a local approximation (DLPNO) and near its basis limit, on B3LYP-D4's structures and vibrations of the lowest forms that a learned potential proposed, at 25 °C. Each species' form was chosen by ωB97M-V, allowing for outer waters, and so needn't be its lowest without them, or in another method. We found too few measured constants of this sort to check it. As a rough guide, this is the check of our binding constants. Against 553 binding constants that were measured, or follow from measured constants, ωB97M-V's values with no outer waters were 9.3 powers of ten off on average (185% of their mean size), with a mean error of +9.3.", "The local approximation can err more for a metal's oxo ions than for other species. On seven such reactions it was within 0.04 eV of canonical CCSD(T) for four, and off by 1.0, 2.2 and 2.3 powers of ten for the rest, the last being for HMnO₄'s pKa with no outer waters, which it puts at −2.0 against the canonical −4.3 (about 50% off)."], "members": [{"member": "Mo", "note": "[MoO₂F₄]²⁻ + HF ⇌ [MoOF₅(OH)]²⁻.", "ωB97M-V": -12.1, "PBE0-D3(BJ)": -13.0, "r²SCAN-D4": -9.3, "LC-ωPBE-D3(BJ)": -13.3}, {"member": "W", "note": "[WO₂F₄]²⁻ + HF ⇌ [WOF₅(OH)]²⁻.", "ωB97M-V": -6.3, "PBE0-D3(BJ)": -7.6, "r²SCAN-D4": -4.7, "LC-ωPBE-D3(BJ)": -7.3}]}, {"quantity": "the product's shortest bond from the centre to that ligand, in Å", "methods_and_checks": ["B3LYP-D4 in C-PCM water, with no outer waters. Each species' form was chosen by ωB97M-V, allowing for outer waters, and so needn't be its lowest without them, or in another method."], "members": [{"member": "Mo", "note": "In [MoOF₅(OH)]²⁻.", "B3LYP-D4": 1.975}, {"member": "W", "note": "In [WOF₅(OH)]²⁻.", "B3LYP-D4": 1.978}]}]}